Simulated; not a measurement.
{"formula": "Tm2S3", "space_group": "P2_1/m", "property": "orbital make-up of the electronic states", "method": {"name": "r²SCAN, with Löwdin's projections of the states", "program": "our DFT code", "known_error": "In our tests on 61 crystals, our DFT code and VASP agreed within 0.05 eV on a centre and 1 point on a share nine times in ten, but another choice of orbitals often changes a share by 10 to 60% of itself, and typically moves a centre by 0.1 eV, or by 0.3 for an early metal's d and 0.7 for a metal's p."}, "notes": ["Our DFT code projects the states on free atoms' orbitals, made orthogonal by Löwdin's method, and our own script averages over energy, so counts and shares are approximate.", "A shell's centre is the mean energy of the middle 80% of its filled states, over all its element's atoms, and its marks are the means around their 10% and 90% points. Its count includes its share of the bonds, so a formally empty shell has one too.", "Energies are from the valence-band top, and states are counted down to −17 eV. A shell may have gaps between its marks, so its centre is a mean and needn't be a level. Weight in a distant band can pull a mark far out, and the centre too.", "The shares of the highest filled and the lowest empty state are means over any states that are degenerate with them. Those within 0.3 eV can differ, since a flatter band nearby can outweigh that state.", "The rest of the states lies in shells that aren't named, such as most elements' outer s, or in no orbital, as between the atoms. Most metals' empty p shells aren't projected on, so their neighbours' counts and shares take in part of that weight.", "The d shell of Tm is wide enough to take in part of the neighbours' states, so its weight in the filled states can be too high.", "The remaining notes are on the crystal's structure and ground state.", "A real form can lie above another if it is made at high pressure or temperature. DFT can also misrank two forms, as r²SCAN puts rutile above anatase, and hcp Co above bcc.", "Tm is calculated as trivalent, with its 4f electrons held in the core, so their moment and levels are left out. Its PAW file is pslibrary's, regenerated with an added f projector that was set by agreement with VASP.", "Tm's empty 4f level may really lie below the conduction band, and narrow the gap.", "The gap in r²SCAN is typically 20 to 30% too narrow, by our tests."], "caution": "The crystal's structure or ground state is in some doubt; see the notes after the results.", "values": {"filled_shells": {"Tm 5d": {"electrons_per_atom": 1.8, "centre_eV": null, "lower_mark_eV": null, "upper_mark_eV": -1.2}, "S 3p": {"electrons_per_atom": 4.7, "centre_eV": -2.32, "lower_mark_eV": -4.0, "upper_mark_eV": -0.9}}, "shares_within_0.3_eV_of_the_valence_band_top_percent": {"S 3p": 93, "Tm 5d": 4, "the rest": 4}, "shares_within_0.3_eV_of_the_conduction_band_bottom_percent": {"Tm 5d": 82, "S 3p": 11, "the rest": 7}, "shares_of_the_highest_filled_state_percent": {"S 3p": 96, "the rest": 3}, "shares_of_the_lowest_empty_state_percent": {"Tm 5d": 80, "S 3p": 13, "the rest": 7}}, "structure": {"cell": {"a": 10.863, "b": 3.871, "c": 11.111, "beta": 108.89}, "sites": [["Tm", "2e", 0.0436, 0.25, 0.1903], ["Tm", "2e", 0.161, 0.25, 0.5835], ["Tm", "2e", 0.4325, 0.25, 0.3318], ["Tm", "2e", 0.6827, 0.25, 0.0031], ["S", "2e", 0.1103, 0.25, 0.9626], ["S", "2e", 0.3976, 0.25, 0.5633], ["S", "2e", 0.477, 0.25, 0.1133], ["S", "2e", 0.7455, 0.25, 0.7766], ["S", "2e", 0.8084, 0.25, 0.2507], ["S", "2e", 0.919, 0.25, 0.5983]], "relaxed_in": "r²SCAN", "starting_structure": "a measured one from the Crystallography Open Database"}, "ground_state": {"method": "r²SCAN", "program": "our DFT code", "energy_above_hull_meV_per_atom": 20, "magnetic_order_without_4f_moments": "none"}, "notes_on_the_results": {"notes": ["Part of Tm 5d lies far down, among the s bands, which pull its lower mark down to −12.0 eV, and can pull its centre too, which comes out at −3.84 eV, so neither is given as a value.", "The remaining notes are on the crystal's structure and ground state.", "The crystal lies 20 meV per atom above another structure of this formula, a measured one (COD 1537163) in space group Ia-3."]}, "run_times": {"this_property": ["Our DFT code, r²SCAN single point with density of states (20 atoms, 63 k-points, 504-point k-mesh for the density of states): 57 s on 16 vCPUs (AMD EPYC)."]}}